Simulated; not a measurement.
{"formula": "Ba2Mg4Ge3Si", "space_group": "P-4m2", "property": "Bader charges", "method": {"name": "r²SCAN, with Bader's analysis of the density", "program": "our DFT code", "known_error": "In our tests on over 100 crystals, our DFT code's and VASP's mean charges of an element differed by 0.01 e in the median, and by about 0.3 e at most, in perchlorates, where our DFT code's match a calculation with all the electrons."}, "notes": ["Sites are numbered by element in the order of the structure's list, and are given only where an element's atoms differ by 0.05 e or more.", "A Bader charge is not an oxidation state: in a salt it's usually smaller, and in an alloy it also counts how the atoms share the space.", "Our own script averages the atoms' charges, and gives any maximum of the density on a bond between two like atoms of a non-metal or metalloid to those atoms.", "Electrons between the atoms, as in an electride, count as an atom's unless the density has a maximum there."], "structure": {"cell": {"a": 4.647, "c": 11.387}, "sites": [["Ba", "2g", 0, 0.5, 0.2546], ["Mg", "1a", 0, 0, 0], ["Mg", "1b", 0.5, 0.5, 0], ["Mg", "2g", 0, 0.5, 0.6291], ["Ge", "1c", 0.5, 0.5, 0.5], ["Ge", "2g", 0, 0.5, 0.8652], ["Si", "1d", 0, 0, 0.5]], "relaxed_in": "r²SCAN", "starting_structure": "a calculated one from the Alexandria database"}, "values": {"mean_charges_e": {"Ba": 1.2, "Mg": 1.49, "Ge": -2.26, "Si": -1.6}, "charges_of_unlike_sites_e": {"Ge1": -1.49, "Ge2": -2.64}, "mean_basin_volumes_Å3": {"Ba": 28.0, "Mg": 7.5, "Ge": 41.8, "Si": 34.7}}, "ground_state": {"method": "r²SCAN", "program": "our DFT code", "energy_above_hull_meV_per_atom": 47, "magnetic_order": "none"}, "run_times": {"this_property": ["Our DFT code, r²SCAN single point with Bader charges (10 atoms, 384 k-points): 29 s on 4 vCPUs (AMD EPYC)."]}}